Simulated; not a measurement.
{"formula": "Pb4V2O4(Se2O5)(SeO3)4", "space_group": "Fdd2", "property": "relaxed structure and ground state", "method": {"name": "r²SCAN", "program": "VASP 6.6.1", "in_general": "The crystal is relaxed with density functional theory in VASP, a plane-wave PAW code, using r²SCAN, a meta-GGA functional, with spin. DFT starts from a learned potential's guess (PET-MAD or PET-OMat) where that lies near the starting structure, and from the starting structure too where the guess goes far. A few collinear magnetic orders are tried wherever a moment survives, and the relaxation keeps the starting symmetry unless such an order lowers it. All this is at 0 K, for perfectly ordered crystals, without zero-point energy, spin–orbit coupling, a Hubbard U or long-range dispersion forces. VASP gives the energies, forces and stresses, and our own optimiser moves the atoms and the cell, with the stress corrected for the finite cutoff.", "caveats": ["Spin–orbit coupling, which is left out, may narrow this gap. In our tests on 186 insulators with lead, pooled over methods from PBE and r²SCAN to hybrids and G₀W₀, it took 0.3 eV off the gap in the median, and up to 1.4."]}, "values": {"volume_Å3_per_atom": 15.3, "density_g_per_cm3": 5.73, "formation_energy_eV_per_atom": -1.363, "cohesive_energy_eV_per_atom": 4.23, "band_gap_eV": 2.55, "least_direct_gap_eV": 2.56, "magnetic_order": "none"}, "structure": {"cell": {"a": 12.31, "b": 25.043, "c": 13.1}, "sites": [["Pb", "16b", 0.1043, 0.211, 0], ["Pb", "16b", 0.1176, 0.1303, 0.7184], ["V", "16b", 0.1096, 0.1323, 0.2564], ["Se", "16b", 0.0974, 0.06, 0.9588], ["Se", "16b", 0.1074, 0.4496, 0.725], ["Se", "16b", 0.1189, 0.029, 0.5077], ["O", "8a", 0, 0, 0.4446], ["O", "16b", 0.0146, 0.4264, 0.5337], ["O", "16b", 0.0287, 0.404, 0.7913], ["O", "16b", 0.0454, 0.2086, 0.5622], ["O", "16b", 0.046, 0.0579, 0.8386], ["O", "16b", 0.0603, 0.0559, 0.6121], ["O", "16b", 0.063, 0.1672, 0.1604], ["O", "16b", 0.069, 0.2248, 0.8038], ["O", "16b", 0.072, 0.1564, 0.395], ["O", "16b", 0.0744, 0.3296, 0.464], ["O", "16b", 0.0857, 0.3699, 0.204]], "relaxed_in": "r²SCAN", "starting_structure": "a measured one from the Crystallography Open Database", "before_relaxation": {"space_group": "Fdd2", "cell": {"a": 12.215, "b": 25.029, "c": 13.015}, "sites": [["Pb", "16b", 0.1076, 0.2117, 0], ["Pb", "16b", 0.1216, 0.1295, 0.722], ["V", "16b", 0.1074, 0.1321, 0.2568], ["Se", "16b", 0.0979, 0.0598, 0.9608], ["Se", "16b", 0.1096, 0.4501, 0.7256], ["Se", "16b", 0.118, 0.0287, 0.5089], ["O", "8a", 0, 0, 0.4459], ["O", "16b", 0.0154, 0.427, 0.5333], ["O", "16b", 0.0303, 0.4059, 0.7921], ["O", "16b", 0.0435, 0.2107, 0.5601], ["O", "16b", 0.0477, 0.0562, 0.8403], ["O", "16b", 0.0582, 0.0557, 0.6135], ["O", "16b", 0.0593, 0.1678, 0.1602], ["O", "16b", 0.0693, 0.2258, 0.8046], ["O", "16b", 0.0697, 0.1571, 0.3961], ["O", "16b", 0.0772, 0.3317, 0.4604], ["O", "16b", 0.0874, 0.3697, 0.2046]]}}, "measured": ["Measured at an unlisted temperature: a = 12.215 Å, b = 25.029 Å and c = 13.015 Å (Yeon et al., Inorganic Chemistry, 2011; COD 4327891). The relaxed volume is 1.5% larger. In the measured cell, the relaxed fractional coordinates put every atom within 0.09 Å of its measured place."], "notes_on_the_results": {"notes": ["Relaxed Pb₄V₂O₄(Se₂O₅)(SeO₃)₄: space group Fdd2, 66 atoms in the primitive cell, 15.30 Å³ per atom, 5.73 g/cm³", "Neighbours: Pb1 has 7 O at 2.42 to 2.96 Å [2 more O at 3.14 to 3.16 Å]. Pb2 has 7 O at 2.43 to 2.97 Å [1 more O at 3.15 Å]. V has 5 O (2 at 1.64 to 1.65 and 3 at 1.94 to 1.98 Å, the nearest two 110° apart). Se1, Se2 and Se3 have 3 O at 1.67 to 1.83 Å [SeO₃ trigonal pyramid]. O1 has 2 Se at 1.83 Å (126° apart). O2 has 1 Se at 1.73 Å and 1 V at 1.94 Å (Se–O–V 130°). O3 and O9 have 1 Se at 1.73 to 1.74 Å, 1 V at 1.97 to 1.98 Å (Se–O–V 129 to 132°) and 1 Pb at 2.71 to 2.85 Å. O4 and O8 have 1 Se at 1.67 Å and 2 Pb at 2.63 to 2.97 Å. O5 has 1 Se at 1.70 Å and 3 Pb (1 at 2.56, 1 at 2.67 and 1 at 2.96 Å). O6 has 1 Se at 1.69 Å and 1 Pb at 2.43 Å (Se–O–Pb 130°). O7 and O10 have 1 V at 1.64 to 1.65 Å and 1 Pb at 2.42 to 2.47 Å (V–O–Pb 135 to 147°). O11 has 1 Se at 1.71 Å and 2 Pb at 2.47 and 2.51 Å. The shortest Pb–V distance is 3.81 Å and Pb–Pb 3.99 Å.", "DFT ends in this structure both from the starting structure and from a learned potential's guess.", "Formation energy: −1.363 eV per atom, from fcc Pb (space group Fm-3m), bcc V (space group Im-3m), trigonal Se (space group P3_121) and O₂ molecules.", "Magnetism: no moments survive from a start with parallel spins.", "Band gap (r²SCAN): 2.55 eV, indirect, from Γ to a point near k = (0.6, 0, 0). The least direct gap is 2.56 eV, at Γ. Spin–orbit coupling, which is left out, may narrow this gap. In our tests on 186 insulators with lead, pooled over methods from PBE and r²SCAN to hybrids and G₀W₀, it took 0.3 eV off the gap in the median, and up to 1.4. Here k is in the reciprocal axes of the conventional cell."]}, "run_times": {"this_calculation": ["The learned potential PET-OMat, first guess at the structure, which DFT may not use (66 atoms): 19 s on 4 vCPUs (Intel Xeon).", "VASP, r²SCAN single point, 3 runs (66 atoms): from 34 min (9 k-points, spin-polarised, light settings) to 80 min (32 k-points) on 16 vCPUs (AMD EPYC), summing to 2.6 h.", "The learned potential PET-OMat, finite-difference Hessian to precondition DFT's relaxation, 2 runs (66 atoms): 19 s each on 4 vCPUs (Intel Xeon).", "VASP, r²SCAN relaxation, 2 runs (66 atoms, 9 k-points): 88 min (7 steps) and 2.0 h (9 steps) on 16 vCPUs (AMD EPYC).", "VASP, r²SCAN single point with band energies (66 atoms, 9 k-points, bands at 52 k-points): 3.5 h on 16 vCPUs (AMD EPYC).", "Together these used 153 vCPU-hours."]}}